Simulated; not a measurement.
{"formula": "FeSeS", "space_group": "Pmn2_1", "property": "piezoelectric response", "method": {"name": "r²SCAN, from the Berry phases and stresses of strained cells, the Born charges and the vibrations at Γ, at 0 K", "program": "dft", "known_error": "In our tests of r²SCAN on three crystals like wurtzite, d₃₃ was 2 to 20% from the measured one, and a soft crystal's coefficients, or those whose electrons' and atoms' parts largely cancel, can be much further off."}, "notes": ["The coefficients are the independent ones of one domain, in Voigt's notation, with x along a and y in the plane of a and b. e is for a held strain, and d for a free crystal. Both change sign in the inverted crystal."], "caution": "Some of these results are doubtful; see the notes after them.", "structure": {"cell": {"a": 3.482, "b": 5.588, "c": 4.611}, "sites": [["Fe", "2a", 0, 0.2378, 0], ["Se", "2a", 0, 0.6264, 0.201], ["S", "2a", 0, 0.8806, 0.785]], "relaxed_in": "r²SCAN", "starting_structure": "a calculated one from the Open Quantum Materials Database"}, "values": {"largest_longitudinal_e_C_per_m2": 0.21, "largest_longitudinal_d_pC_per_N": 0.7, "largest_shear_d_pC_per_N": 1.0, "size_of_hydrostatic_d_pC_per_N": 1.3, "largest_longitudinal_g_mV_m_per_N": 4.0, "largest_thickness_coupling_k2_percent": 0.1, "largest_shear_thickness_coupling_k2_percent": 0.0, "largest_clamped_film_e31f_C_per_m2": 0.28, "largest_harvesting_figure_GPa": 0.37, "e_C_per_m2": {"e15": 0.08, "e24": -0.11, "e31": 0.32, "e32": 0.1, "e33": 0.12}, "d_pC_per_N": {"d15": 0.6, "d24": -0.9, "d31": 1.1, "d32": 0.2, "d33": 0.1}, "elastic_constants_GPa": {"C11": 272, "C12": 40.4, "C13": 89.8, "C22": 351, "C23": 41.0, "C33": 279, "C44": 129, "C55": 127, "C66": 90.3}}, "ground_state": {"method": "r²SCAN", "program": "dft", "energy_above_hull_meV_per_atom": 32, "magnetic_order": "none"}, "notes_on_the_results": {"notes": ["The longitudinal e is largest in size along (x, y, z) = (0.74, 0.00, 0.67), at +0.21 C/m². Of that, −0.09 comes from the electrons with the atoms held, and +0.30 from the atoms' shifts, to which the vibration at 262 cm⁻¹ (53% Se and 39% Fe, by kinetic energy) gives +0.15.", "A plate's most nearly longitudinal thickness vibration has a coupling k² of up to 0.1%, with the plate's normal along (x, y, z) = (0.77, 0.00, 0.64). Along it, the static permittivity with the cell held is 19.8, and the stiffness against stretching is 308 GPa. A shear thickness vibration's k² is under 0.1% in any cut.", "In a film that its substrate holds in the plane, the transverse coefficient e₃₁,f, which is the charge on its faces for a stretch in the plane, is up to 0.28 C/m² in size, with the film's normal along c. With that normal, e₃₁,f is +0.28 C/m² for a stretch along (x, y, z) = (1.00, 0.00, 0.00), against +0.08 for one across that. Of the +0.28, +0.01 comes from the electrons with the atoms held, and +0.27 from the atoms' shifts, to which the vibration at 262 cm⁻¹ (53% Se and 39% Fe, by kinetic energy) gives +0.36. The harvesting figure e₃₁,f²/ε is up to 0.37 GPa, with the normal along c, where the film's relative permittivity is 23.9.", "In size, the largest longitudinal d is 0.7 pC/N, along (x, y, z) = (0.81, 0.00, 0.59). The largest voltage coefficient g of a plate with electrodes on its faces, which is d over the free crystal's permittivity, both along its normal, is 4.0 mV m/N, along (x, y, z) = (0.84, 0.00, 0.54). The largest shear coefficient of any cut is 1.0 pC/N in size, with the field along (x, y, z) = (0.53, 0.34, 0.78), and the shear in a plane that contains the field. The hydrostatic coefficient, which is the polarisation that an equal pressure on all sides gives, is 1.3 pC/N in size. For a field along the polar axis, in whichever sense gives the larger result, the least of the three principal strain coefficients is 0.1 pC/N. That is no further from zero than its error of 0.8 pC/N, so its sign isn't settled.", "The remaining notes are on the crystal's structure and ground state.", "Another structure of this formula, one from Alexandria in space group P2_1/c, lies 5 meV per atom below the crystal.", "At its size, the gap in r²SCAN is typically 20 to 40% too narrow, by our tests, and can be under half the real one."]}, "run_times": {"this_property": ["r²SCAN DFPT Γ-point phonons, permittivity and Born charges with their ground state (6 atoms, 240 k-points, further k-points of its own for the field's response): 18 s on 16 vCPUs (AMD EPYC).", "r²SCAN single point with Berry-phase polarisation, 7 runs (6 atoms, 420 k-points): 17 to 29 s each on 4 vCPUs (AMD EPYC), summing to 2.9 min.", "Together these used 17 vCPU-minutes."]}}